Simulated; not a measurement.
{"formula": "ZnNi2IrO6", "space_group": "R3", "property": "relaxed structure and formation energy", "method": {"name": "r²SCAN+U (U = 2.4 eV on Ni)", "program": "dft", "known_error": "On oxides and halides with a U in our tests, it missed measured formation enthalpies by 0.03 eV per atom and volumes by 1% on average. Its competing phases and elements may have used any of our builds. Put on one zero, their energies agreed within 0.13 meV per atom in nine of ten, but about one magnetic run in fifty ended in another state."}, "notes": ["A learned potential took the relaxation's first steps, and DFT finished it. No distortion of lower symmetry was looked for, except any that an order of spins or orbitals brings, so the crystal may be unstable against one.", "The values with spin–orbit coupling rest on a further run, with no atom moved and the spins started along c. All the others leave it out.", "The hull is built from a list of measured and predicted phases of these elements, in the same method. Most of those were relaxed by a learned potential and then loosely by DFT, which in a few left the potential's cell as it was.", "The energies of the metals with a U, and of O₂, F₂ and Cl₂, each have a shift that is fitted to measured formation enthalpies.", "A label such as Ni1 counts that element's sites, in the structure's order.", "The formation energy is relative to hcp Zn, Ni's fitted energy, fcc Ir and O₂'s fitted energy.", "Our list of phases has no other structure of this formula, so none was compared.", "The magnetic orders were compared without spin–orbit coupling, which is strong on Ir, and can change which is lowest.", "r²SCAN+U can choose the wrong magnetic order, or give one to a crystal that really has none."], "caution": "Some of these results are doubtful; see the notes after them.", "values": {"formation_energy_eV_per_atom": -1.147, "energy_above_hull_meV_per_atom": 50, "band_gap_eV": 0.3, "gap_is_direct": false, "least_direct_gap_eV": 0.45, "density_g_per_cm3": 7.65, "volume_Å3_per_atom": 10.23, "magnetic_order": "ferrimagnetic", "kind_of_order_is_decided_in_this_method": true, "net_moment_μB_per_formula_unit": 1.0, "formation_energy_with_spin_orbit_eV_per_atom": -1.155, "band_gap_with_spin_orbit_eV": 0.21, "dimensions_of_bonding": 3, "is_polar": true, "nearest_neighbours_Å": {"Ir–O": 1.92, "Zn–O": 1.97, "Ni–O": 2.0}, "neighbours": {"Zn": "6 O (3 at 1.97 and 3 at 2.28 Å) [ZnO₆ octahedron, uneven bonds, angles 76 to 107°]", "Ni1": "6 O (3 at 2.00 and 3 at 2.07 Å) [NiO₆ octahedron, angles 82 to 100°]", "Ni2": "6 O (3 at 2.01 and 3 at 2.09 Å) [NiO₆ octahedron, angles 77 to 102°]", "Ir": "6 O (3 at 1.92 and 3 at 1.98 Å) [IrO₆ octahedron, angles 82 to 98°]", "O1": "1 Ir at 1.92 Å, 2 Ni at 2.01 and 2.07 Å and 1 Zn at 2.28 Å", "O2": "1 Zn at 1.97 Å, 1 Ir at 1.98 Å and 2 Ni at 2.00 and 2.09 Å"}, "shortest_distances_of_other_pairs_Å": {"Ni–Ir": 2.74, "Zn–Ni": 2.89, "Zn–Ir": 3.57, "Ni–Ni": 3.66}, "lowest_mixture_of_other_formulas": [{"formula": "NiIr2O6", "space_group": "P4_2/mnm", "share_of_atoms": 0.45, "formation_energy_eV_per_atom": -1.053, "structure_is_by_analogy": true}, {"formula": "ZnNi2O4", "space_group": "I4_1/a", "share_of_atoms": 0.28, "formation_energy_eV_per_atom": -1.222, "structure_is_from": "the Materials Project"}, {"formula": "Ni7O8", "space_group": "Fm-3m", "share_of_atoms": 0.15, "formation_energy_eV_per_atom": -1.166, "structure_is_from": "our own calculations"}, {"formula": "ZnO", "space_group": "P6_3mc", "share_of_atoms": 0.12, "formation_energy_eV_per_atom": -1.71, "structure_is_from": "the Materials Project"}], "energy_above_that_mixture_meV_per_atom": 50}, "structure": {"cell": {"a": 5.088, "c": 13.686}, "sites": [["Zn", "3a", 0, 0, 0], ["Ni", "3a", 0, 0, 0.211], ["Ni", "3a", 0, 0, 0.7186], ["Ir", "3a", 0, 0, 0.5181], ["O", "9b", 0.0068, 0.3568, 0.7834], ["O", "9b", 0.0413, 0.6736, 0.2787]], "relaxed_in": "r²SCAN+U (U = 2.4 eV on Ni)", "before_relaxation": {"source": "a calculated one from the Alexandria database", "space_group": "R3", "cell": {"a": 5.156, "c": 13.863}, "sites": [["Zn", "3a", 0, 0, 0], ["Ni", "3a", 0, 0, 0.2119], ["Ni", "3a", 0, 0, 0.7197], ["Ir", "3a", 0, 0, 0.5193], ["O", "9b", 0.006, 0.3573, 0.7842], ["O", "9b", 0.0418, 0.6745, 0.2794]]}}, "notes_on_the_results": {"notes": ["Through its 6 O, Zn shares a face with 1 Ni, edges with 3 Ni, and corners with 3 Ni and 6 Ir. Through its 6 O, Ni1 shares a face with 1 Zn, edges with 3 Ir, and corners with 3 Zn and 6 Ni (Ni–O–Ni 128 to 135°). Through its 6 O, Ni2 shares a face with 1 Ir, edges with 3 Zn, and corners with 6 Ni (Ni–O–Ni 128 to 135°) and 3 Ir. Through its 6 O, Ir shares a face with 1 Ni, edges with 3 Ni, and corners with 6 Zn and 3 Ni.", "Occupations of the d shells' natural orbitals, out of 1 for each spin, with U = 2.4 eV on Ni: Ni1, majority 1.00 × 2, 0.99, 0.97 × 2 and minority 1.00 × 3, 0.16 × 2; Ni2, majority 0.99 × 3, 0.96 × 2 and minority 1.00, 0.99 × 2, 0.17 × 2.", "The electrons with a U may settle in several states, and this is the lowest that a search found in this cell.", "The band gap is indirect, from a point near k = (0, 0, 0.22) to the zone-boundary point k = (0.5, 0, 0.5). Both edges of the gap belong to the majority spin. The least direct gap within one spin lies at a point near k = (0, 0, 0.22). Here k is in the reciprocal axes of the conventional cell.", "Spin–orbit coupling changes the gap by at most a third, and on average narrows the direct gaps by under a third of the least one, so the bands are taken not to be inverted by it.", "The crystal has moments on Ir, which has no U, and in our tests on such compounds so narrow a gap in r²SCAN+U was typically a seventh of HSE06's."]}, "run_times": {"relaxation_and_ground_state": ["The learned potential PET-OMat, first guess at the structure, which DFT may not use (10 atoms): 9 s on 4 vCPUs (AMD EPYC).", "r²SCAN+U single point, 8 runs (10 atoms): from 8 s (4×4×4 k-mesh, spin-polarised, light settings) to 18 s (6×6×6 k-mesh, spin-polarised, light settings) on 4 vCPUs, summing to 1.9 min.", "r²SCAN+U single point, 15 runs (spin-polarised): from 10 s (20 atoms, 108 k-points, light settings) to 49 s (20 atoms, 256 k-points) on 16 vCPUs (AMD EPYC), summing to 5.3 min.", "r²SCAN+U search for the lowest filling of the orbitals, 2 runs (10 atoms, 3×3×3 k-mesh, spin-polarised, light settings): 11 s to 2.3 min each on 4 vCPUs (Intel Xeon).", "r²SCAN+U single point (10 atoms, 98 k-points, spin-polarised): 1.8 min on 4 vCPUs (AMD EPYC).", "r²SCAN+U relaxation, 2 runs (spin-polarised, 6 steps): 14 s (10 atoms, 6×6×6 k-mesh) and 39 s (20 atoms, 108 k-points) on 16 vCPUs (AMD EPYC).", "r²SCAN+U single point with band energies, 3 runs (10 atoms, 8×8×8 k-mesh, spin-polarised): from 14 s (bands at 45 k-points) to 23 s (bands at 248 k-points) on 16 vCPUs (AMD EPYC), summing to 51 s.", "r²SCAN+U single point with band energies (10 atoms, 5×5×5 k-mesh, bands at 17 k-points, spin-polarised): 20 s on 4 vCPUs (Intel Xeon).", "r²SCAN+U+SOC single point with band energies, 2 runs (10 atoms, 5×5×5 k-mesh): 15 s (bands at 17 k-points) and 15 s (with a search for the band edges over many further k-points) on 16 vCPUs (AMD EPYC).", "Together these used 2.5 vCPU-hours."]}}